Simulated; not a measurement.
{"material": "amorphous Nb₀.₆Ba₀.₄O₁.₃₈N₀.₃₅ on InGaSb₂", "family": "amorphous insulators on silicon, germanium and other cubic channels", "design": {"channel": "InGaSb2", "host": "Nb", "guest": "Ba", "share": 0.4, "nitrogen": 0.2}, "what": "one periodic stack of amorphous Nb₀.₆Ba₀.₄O₁.₃₈N₀.₃₅ and InGaSb₂(001), with two interfaces", "formula": "Ba23Ga24In24Nb35N23O88Sb40", "method": "A stack is periodic, with two abrupt interfaces on InGaSb₂(001), and has no native oxide, interlayer, hydrogen or fixed charge. Both of the channel's faces end in Ga and In. The insulator has just enough extra anions to take the electrons of the faces' cut bonds. The channel is an unstrained, ordered cell of eight atoms, and not a random alloy. The insulator was melted and quenched between the faces by the learned potential PET-MAD, with every mass set to 25 u, under restraints that keep the channel whole, its back bonds free of anions, the anions apart and the film unpolarised. Then r²SCAN relaxed it for up to about eight steps at one k-point, with the channel's inner planes held, and lined up the two sides by the potentials at their atoms. The insulator's edges are medians over 6 cells of the glass alone, which PET-MAD quenched and r²SCAN relaxed. They are from PBE0 with 1/ε∞ of exact exchange, in one snapshot of PET-MAD's zero-point and 300 K vibrations. The channel's edges are HSE06's at r²SCAN's lattice, with the valence edge raised as spin–orbit coupling raises r²SCAN's. The code is our DFT code, but for the channel's lattice and spin–orbit shift and the glass's ε∞, which are VASP's.", "check_against_measurements": {"summary": "This method failed its check, against internal photoemission from one group on 12 channels and photoemission from seven groups on silicon. Between channels, a change in the insulator's conduction edge over the channel's valence edge was 0.68 eV off (root mean square), where 0.5 was allowed and predicting no change gives 0.70. A change of insulator was 0.69 eV off for electrons, against 0.64, and 0.87 for holes, against 0.92. Without silica, both were about twice as far off as predicting no change. Against internal photoemission, the conduction edges of insulators other than silica lay 0.5 eV too low on silicon, on average, and 0.5 eV too high on germanium. Barriers for holes were 0.7 eV too high on average, and Al₂O₃'s and HfO₂'s on silicon 0.9 to 2.3 eV too high. Nine of the alloy channels weren't compared, SiGe among them. The channel's gap, which the barrier for electrons subtracts, is unchecked, as are the density, the permittivity and the bonds.", "properties": {}}, "caveats": ["The potential feels no long-range field, and it sets where the ions near the interface end up, and so the interface's dipole. Melting eight pairs again in r²SCAN moved their mean barriers by up to 0.7 eV, and the standard errors leave that out.", "A stack has a gap if r²SCAN gives it over 0.3 eV at its one k-point. The others are averaged in, and the mean is unsound if they are the majority.", "By our own rule, a cell is partly crystallised if its cations' strongest Bragg peak is over half a perfect crystal's. Glassy ones have 0.15 to 0.4 of it, and some lie between.", "The hybrid's gaps of these glasses can miss those of real films by about 2 eV either way. Silica's is 9.9 eV against a measured 8.9 (Afanas'ev and Stesmans, 2000)."], "caution": "Some of these results are doubtful; see the notes after them.", "this_stack": {"electron_barrier_ev": 2.26, "hole_barrier_ev": 2.276, "r2scan_gap_at_one_k_point_ev": 1.02}, "mean_of_all_stacks": {"electron_barrier_ev": 1.633, "hole_barrier_ev": 2.907, "percent_with_a_gap": 90.0}, "partly_crystallised": false, "strongest_bragg_peak_of_the_cations": 0.162, "mean_atom_of_the_channel_faces": {"bonds_to_insulator_anions": 2.062, "bonds_to_insulator_cations": 0.062, "bonds_along_the_face": 0.0, "share_with_under_four_bonds": 0.0}, "largest_force_left_ev_angstrom": 0.393, "quench_ps": 13.8, "structure_from_learned_potential": {"lattice_angstrom": [[12.697, 0.0, 0.0], [0.0, 12.697, 0.0], [0.0, 0.0, 37.842]], "sites_fractional": [["Ga", 0.9386, 0.0034, 0.422], ["In", 0.261, 0.2565, 0.4236], ["Ga", 0.0422, 0.5109, 0.4228], ["In", 0.2111, 0.732, 0.421], ["Ga", 0.5181, 0.0224, 0.4182], ["In", 0.7211, 0.2046, 0.4182], ["Ga", 0.5412, 0.5484, 0.4198], ["In", 0.7364, 0.7557, 0.4174], ["Sb", 0.131, 0.3786, 0.3771], ["Sb", 0.3833, 0.1294, 0.3781], ["Sb", 0.0964, 0.8844, 0.3828], ["Sb", 0.3844, 0.6369, 0.3817], ["Sb", 0.6135, 0.3745, 0.3821], ["Sb", 0.8742, 0.1294, 0.371], ["Sb", 0.6064, 0.8767, 0.3737], ["Sb", 0.8902, 0.6243, 0.3825], ["Ga", 0.0047, 0.2555, 0.335], ["In", 0.2442, 0.9949, 0.3384], ["Ga", 0.9991, 0.7513, 0.3378], ["In", 0.2597, 0.5076, 0.3356], ["Ga", 0.4995, 0.2538, 0.3363], ["In", 0.7455, 0.9947, 0.3334], ["Ga", 0.4959, 0.7495, 0.3343], ["In", 0.7527, 0.5005, 0.3386], ["Sb", 0.1164, 0.125, 0.2936], ["Sb", 0.3836, 0.375, 0.2936], ["Sb", 0.1164, 0.625, 0.2936], ["Sb", 0.3836, 0.875, 0.2936], ["Sb", 0.6164, 0.125, 0.2936], ["Sb", 0.8836, 0.375, 0.2936], ["Sb", 0.6164, 0.625, 0.2936], ["Sb", 0.8836, 0.875, 0.2936], ["Ga", 0.0, 0.0, 0.2517], ["In", 0.25, 0.25, 0.2517], ["Ga", 0.0, 0.5, 0.2517], ["In", 0.25, 0.75, 0.2517], ["Ga", 0.5, 0.0, 0.2517], ["In", 0.75, 0.25, 0.2517], ["Ga", 0.5, 0.5, 0.2517], ["In", 0.75, 0.75, 0.2517], ["Sb", 0.1164, 0.375, 0.2097], ["Sb", 0.3836, 0.125, 0.2097], ["Sb", 0.1164, 0.875, 0.2097], ["Sb", 0.3836, 0.625, 0.2097], ["Sb", 0.6164, 0.375, 0.2097], ["Sb", 0.8836, 0.125, 0.2097], ["Sb", 0.6164, 0.875, 0.2097], ["Sb", 0.8836, 0.625, 0.2097], ["Ga", 0.0, 0.25, 0.1678], ["In", 0.25, 0.0, 0.1678], ["Ga", 0.0, 0.75, 0.1678], ["In", 0.25, 0.5, 0.1678], ["Ga", 0.5, 0.25, 0.1678], ["In", 0.75, 0.0, 0.1678], ["Ga", 0.5, 0.75, 0.1678], ["In", 0.75, 0.5, 0.1678], ["Sb", 0.1164, 0.125, 0.1258], ["Sb", 0.3836, 0.375, 0.1258], ["Sb", 0.1164, 0.625, 0.1258], ["Sb", 0.3836, 0.875, 0.1258], ["Sb", 0.6164, 0.125, 0.1258], ["Sb", 0.8836, 0.375, 0.1258], ["Sb", 0.6164, 0.625, 0.1258], ["Sb", 0.8836, 0.875, 0.1258], ["Ga", 0.9926, 0.0076, 0.0827], ["In", 0.2489, 0.2504, 0.0851], ["Ga", 0.0022, 0.4992, 0.0813], ["In", 0.2512, 0.7462, 0.0832], ["Ga", 0.5, 0.9978, 0.0825], ["In", 0.7506, 0.2533, 0.0821], ["Ga", 0.494, 0.5049, 0.0848], ["In", 0.7448, 0.7578, 0.0834], ["Sb", 0.1231, 0.3651, 0.0395], ["Sb", 0.3796, 0.1248, 0.0422], ["Sb", 0.1098, 0.874, 0.0463], ["Sb", 0.3759, 0.6136, 0.039], ["Sb", 0.6124, 0.3877, 0.0435], ["Sb", 0.8777, 0.1309, 0.0367], ["Sb", 0.6123, 0.8763, 0.0373], ["Sb", 0.8713, 0.6322, 0.0396], ["Ga", 0.0366, 0.2146, 0.9954], ["In", 0.227, 0.0117, 0.0033], ["Ga", 0.9644, 0.7841, 0.0022], ["In", 0.2958, 0.4377, 0.9965], ["Ga", 0.4933, 0.262, 0.0046], ["In", 0.7599, 0.9857, 0.9922], ["Ga", 0.4939, 0.7398, 0.9981], ["In", 0.6864, 0.5598, 0.0025], ["Nb", 0.8341, 0.8088, 0.6216], ["N", 0.4487, 0.2742, 0.7273], ["Ba", 0.7876, 0.4689, 0.4668], ["N", 0.2411, 0.8901, 0.8793], ["Nb", 0.3873, 0.9608, 0.784], ["N", 0.0257, 0.8429, 0.7347], ["O", 0.8049, 0.2372, 0.7293], ["N", 0.1138, 0.3725, 0.8826], ["Ba", 0.2763, 0.2547, 0.5224], ["O", 0.1705, 0.6782, 0.7576], ["N", 0.5149, 0.0794, 0.793], ["O", 0.1475, 0.4445, 0.7629], ["O", 0.5875, 0.1748, 0.9816], ["O", 0.2743, 0.1698, 0.6409], ["O", 0.9991, 0.3478, 0.808], ["N", 0.7119, 0.975, 0.7319], ["N", 0.5084, 0.8967, 0.7578], ["O", 0.3876, 0.1308, 0.571], ["O", 0.0827, 0.0784, 0.978], ["O", 0.6931, 0.0105, 0.9407], ["Nb", 0.6056, 0.1319, 0.9348], ["Nb", 0.0728, 0.4449, 0.7228], ["Nb", 0.7777, 0.0674, 0.5961], ["N", 0.7466, 0.9193, 0.5973], ["Nb", 0.3439, 0.8168, 0.8481], ["O", 0.9518, 0.8337, 0.6557], ["O", 0.8436, 0.1955, 0.8664], ["Ba", 0.551, 0.4274, 0.5896], ["O", 0.4039, 0.331, 0.9747], ["O", 0.4181, 0.9613, 0.4484], ["O", 0.446, 0.6727, 0.7562], ["O", 0.243, 0.8038, 0.4715], ["O", 0.4275, 0.8134, 0.8955], ["Nb", 0.6217, 0.1659, 0.8202], ["O", 0.2697, 0.9577, 0.6073], ["O", 0.8804, 0.0615, 0.5621], ["O", 0.6148, 0.7351, 0.7205], ["N", 0.2676, 0.588, 0.626], ["O", 0.4593, 0.362, 0.5288], ["Nb", 0.8363, 0.3099, 0.622], ["Nb", 0.3383, 0.911, 0.4858], ["Ba", 0.3, 0.5435, 0.7931], ["O", 0.9742, 0.3556, 0.6235], ["O", 0.6321, 0.333, 0.4798], ["Nb", 0.2761, 0.567, 0.5751], ["Ba", 0.058, 0.053, 0.5195], ["N", 0.9739, 0.25, 0.511], ["O", 0.1124, 0.6192, 0.4447], ["O", 0.6992, 0.903, 0.8119], ["O", 0.659, 0.6134, 0.438], ["O", 0.6618, 0.1251, 0.5758], ["Nb", 0.9976, 0.9232, 0.6942], ["Nb", 0.7105, 0.9493, 0.4648], ["N", 0.313, 0.8669, 0.7355], ["Ba", 0.1187, 0.2111, 0.7764], ["Ba", 0.9702, 0.6641, 0.7795], ["Nb", 0.2693, 0.1007, 0.5978], ["O", 0.728, 0.4699, 0.893], ["O", 0.8992, 0.4838, 0.8584], ["O", 0.4074, 0.8114, 0.9668], ["Nb", 0.824, 0.1029, 0.7415], ["O", 0.8342, 0.2689, 0.4535], ["O", 0.3358, 0.4843, 0.7002], ["Nb", 0.2679, 0.609, 0.6747], ["O", 0.8777, 0.3473, 0.9155], ["O", 0.1309, 0.9616, 0.682], ["Ba", 0.0185, 0.1788, 0.9011], ["O", 0.8421, 0.6382, 0.9041], ["O", 0.2778, 0.8688, 0.8046], ["O", 0.2651, 0.0189, 0.506], ["O", 0.0058, 0.5295, 0.9309], ["O", 0.5777, 0.6457, 0.9735], ["O", 0.3403, 0.674, 0.8463], ["O", 0.2487, 0.7075, 0.9253], ["Nb", 0.762, 0.3069, 0.8835], ["O", 0.3866, 0.2955, 0.4609], ["Nb", 0.0321, 0.4396, 0.8446], ["O", 0.0754, 0.3068, 0.709], ["O", 0.6432, 0.6871, 0.8725], ["O", 0.4632, 0.3671, 0.6498], ["Nb", 0.8294, 0.8873, 0.5417], ["Ba", 0.1749, 0.3456, 0.644], ["O", 0.6869, 0.3133, 0.8349], ["O", 0.6385, 0.0904, 0.8604], ["Nb", 0.6312, 0.9753, 0.7774], ["O", 0.9344, 0.8271, 0.5849], ["N", 0.8334, 0.9119, 0.439], ["O", 0.6904, 0.5168, 0.8256], ["O", 0.8471, 0.6951, 0.833], ["O", 0.9984, 0.9618, 0.9109], ["N", 0.068, 0.3012, 0.9568], ["O", 0.139, 0.5135, 0.6841], ["Ba", 0.5552, 0.6841, 0.5069], ["N", 0.7605, 0.7533, 0.5353], ["O", 0.048, 0.7819, 0.9594], ["N", 0.178, 0.7299, 0.683], ["O", 0.7416, 0.8355, 0.6666], ["Nb", 0.5799, 0.5774, 0.7479], ["O", 0.1512, 0.2509, 0.4639], ["Nb", 0.0342, 0.9354, 0.956], ["Ba", 0.3632, 0.2785, 0.9052], ["Ba", 0.8145, 0.3863, 0.7775], ["O", 0.9528, 0.8795, 0.5158], ["O", 0.1597, 0.1592, 0.5717], ["Ba", 0.5209, 0.9796, 0.5647], ["O", 0.7461, 0.403, 0.6426], ["O", 0.2485, 0.4578, 0.9434], ["O", 0.4739, 0.4512, 0.8606], ["O", 0.5133, 0.2807, 0.8084], ["O", 0.9125, 0.5725, 0.5402], ["N", 0.7948, 0.6689, 0.6125], ["Ba", 0.3346, 0.0354, 0.6883], ["Nb", 0.4577, 0.3995, 0.6965], ["O", 0.4868, 0.515, 0.4664], ["O", 0.7238, 0.5724, 0.7536], ["O", 0.3905, 0.6977, 0.6856], ["N", 0.6384, 0.0754, 0.4434], ["Nb", 0.6471, 0.8678, 0.7019], ["O", 0.091, 0.5661, 0.8305], ["Nb", 0.8523, 0.4973, 0.9234], ["N", 0.5156, 0.4851, 0.7827], ["O", 0.2096, 0.9272, 0.955], ["Ba", 0.7746, 0.5613, 0.6839], ["O", 0.19, 0.6739, 0.5575], ["O", 0.5107, 0.8959, 0.6856], ["O", 0.9888, 0.1014, 0.4545], ["Nb", 0.4357, 0.7865, 0.7247], ["O", 0.4607, 0.8942, 0.8287], ["O", 0.6342, 0.8247, 0.4623], ["Nb", 0.1096, 0.4171, 0.9309], ["Ba", 0.876, 0.0213, 0.8324], ["O", 0.4147, 0.5736, 0.5616], ["Nb", 0.7596, 0.6119, 0.8592], ["Ba", 0.4745, 0.6112, 0.9063], ["Ba", 0.7601, 0.1988, 0.5158], ["N", 0.6583, 0.2563, 0.9122], ["N", 0.9061, 0.9125, 0.9823], ["O", 0.7911, 0.4984, 0.966], ["N", 0.5713, 0.4979, 0.7063], ["O", 0.3365, 0.0836, 0.7554], ["O", 0.9355, 0.0976, 0.7721], ["N", 0.725, 0.1142, 0.7882], ["O", 0.8088, 0.3187, 0.5748], ["Nb", 0.1721, 0.7915, 0.7285], ["O", 0.216, 0.4345, 0.5652], ["N", 0.7357, 0.9769, 0.5147], ["Nb", 0.4142, 0.2147, 0.7711], ["O", 0.0842, 0.0635, 0.8394], ["O", 0.6773, 0.5463, 0.5484], ["O", 0.8175, 0.1609, 0.6342], ["Ba", 0.6105, 0.8914, 0.8774], ["O", 0.2258, 0.1328, 0.8928], ["Ba", 0.1378, 0.8042, 0.6167], ["Nb", 0.3068, 0.8329, 0.9295], ["Ba", 0.0473, 0.7061, 0.8952], ["Nb", 0.4936, 0.3741, 0.4825], ["Nb", 0.2161, 0.0334, 0.8581], ["Nb", 0.7909, 0.6295, 0.5613], ["Nb", 0.5663, 0.4265, 0.8247], ["Ba", 0.0588, 0.7063, 0.5066], ["O", 0.9867, 0.4223, 0.4573], ["O", 0.3168, 0.0661, 0.8247], ["O", 0.9075, 0.0386, 0.7018], ["O", 0.4343, 0.8586, 0.5182], ["O", 0.3044, 0.2888, 0.7883], ["O", 0.9374, 0.5026, 0.732], ["Ba", 0.0093, 0.3982, 0.5557], ["O", 0.475, 0.1073, 0.9181], ["Nb", 0.9913, 0.2589, 0.4645]]}, "structure_after_r2scan": {"lattice_angstrom": [[12.697, 0.0, 0.0], [0.0, 12.697, 0.0], [0.0, 0.0, 37.842]], "sites_fractional": [["Ga", 0.9638, 0.0223, 0.4199], ["In", 0.2699, 0.2507, 0.4245], ["Ga", 0.0515, 0.505, 0.4226], ["In", 0.2181, 0.73, 0.4203], ["Ga", 0.5298, 0.0147, 0.4186], ["In", 0.7235, 0.2073, 0.4256], ["Ga", 0.5384, 0.5245, 0.4194], ["In", 0.7256, 0.7279, 0.4138], ["Sb", 0.1366, 0.3708, 0.3773], ["Sb", 0.3922, 0.1247, 0.379], ["Sb", 0.1027, 0.8836, 0.3826], ["Sb", 0.3892, 0.6337, 0.3824], ["Sb", 0.6205, 0.3654, 0.3811], ["Sb", 0.8722, 0.1401, 0.3726], ["Sb", 0.6146, 0.8725, 0.373], ["Sb", 0.8969, 0.6203, 0.3827], ["Ga", 0.0044, 0.2551, 0.335], ["In", 0.2477, 0.9965, 0.3385], ["Ga", 0.0014, 0.7529, 0.3374], ["In", 0.2599, 0.5073, 0.3362], ["Ga", 0.5002, 0.253, 0.3358], ["In", 0.7517, 0.9997, 0.334], ["Ga", 0.4963, 0.7495, 0.3341], ["In", 0.7543, 0.4997, 0.3386], ["Sb", 0.1164, 0.125, 0.2936], ["Sb", 0.3836, 0.375, 0.2936], ["Sb", 0.1164, 0.625, 0.2936], ["Sb", 0.3836, 0.875, 0.2936], ["Sb", 0.6164, 0.125, 0.2936], ["Sb", 0.8836, 0.375, 0.2936], ["Sb", 0.6164, 0.625, 0.2936], ["Sb", 0.8836, 0.875, 0.2936], ["Ga", 0.0, 0.0, 0.2517], ["In", 0.25, 0.25, 0.2517], ["Ga", 0.0, 0.5, 0.2517], ["In", 0.25, 0.75, 0.2517], ["Ga", 0.5, 0.0, 0.2517], ["In", 0.75, 0.25, 0.2517], ["Ga", 0.5, 0.5, 0.2517], ["In", 0.75, 0.75, 0.2517], ["Sb", 0.1164, 0.375, 0.2097], ["Sb", 0.3836, 0.125, 0.2097], ["Sb", 0.1164, 0.875, 0.2097], ["Sb", 0.3836, 0.625, 0.2097], ["Sb", 0.6164, 0.375, 0.2097], ["Sb", 0.8836, 0.125, 0.2097], ["Sb", 0.6164, 0.875, 0.2097], ["Sb", 0.8836, 0.625, 0.2097], ["Ga", 0.0, 0.25, 0.1678], ["In", 0.25, 0.0, 0.1678], ["Ga", 0.0, 0.75, 0.1678], ["In", 0.25, 0.5, 0.1678], ["Ga", 0.5, 0.25, 0.1678], ["In", 0.75, 0.0, 0.1678], ["Ga", 0.5, 0.75, 0.1678], ["In", 0.75, 0.5, 0.1678], ["Sb", 0.1164, 0.125, 0.1258], ["Sb", 0.3836, 0.375, 0.1258], ["Sb", 0.1164, 0.625, 0.1258], ["Sb", 0.3836, 0.875, 0.1258], ["Sb", 0.6164, 0.125, 0.1258], ["Sb", 0.8836, 0.375, 0.1258], ["Sb", 0.6164, 0.625, 0.1258], ["Sb", 0.8836, 0.875, 0.1258], ["Ga", 0.9948, 0.0044, 0.0835], ["In", 0.2495, 0.2499, 0.0837], ["Ga", 0.006, 0.4945, 0.0822], ["In", 0.2549, 0.7418, 0.0833], ["Ga", 0.5009, 0.9973, 0.0824], ["In", 0.7538, 0.2503, 0.0818], ["Ga", 0.4926, 0.5053, 0.0846], ["In", 0.7481, 0.755, 0.0839], ["Sb", 0.1178, 0.3624, 0.0379], ["Sb", 0.38, 0.1203, 0.0403], ["Sb", 0.1097, 0.8674, 0.0473], ["Sb", 0.3755, 0.6113, 0.0371], ["Sb", 0.6109, 0.3833, 0.045], ["Sb", 0.8788, 0.1209, 0.0366], ["Sb", 0.6159, 0.8741, 0.0383], ["Sb", 0.8749, 0.6231, 0.0417], ["Ga", 0.0359, 0.1947, 0.9952], ["In", 0.2278, 0.9988, 0.0032], ["Ga", 0.9695, 0.7684, 0.0039], ["In", 0.2889, 0.4364, 0.9942], ["Ga", 0.4917, 0.2638, 0.0041], ["In", 0.7662, 0.9721, 0.9927], ["Ga", 0.5031, 0.737, 0.9987], ["In", 0.6901, 0.5527, 0.0057], ["Nb", 0.8449, 0.7853, 0.622], ["N", 0.4627, 0.2565, 0.7289], ["Ba", 0.801, 0.4617, 0.4679], ["N", 0.2542, 0.8695, 0.8827], ["Nb", 0.3959, 0.9469, 0.7868], ["N", 0.0211, 0.8121, 0.737], ["O", 0.8225, 0.2112, 0.7242], ["N", 0.1119, 0.3454, 0.8816], ["Ba", 0.2981, 0.226, 0.5239], ["O", 0.1805, 0.6837, 0.7688], ["N", 0.5264, 0.0583, 0.7957], ["O", 0.1319, 0.4789, 0.7572], ["O", 0.5931, 0.1919, 0.9792], ["O", 0.2915, 0.1302, 0.6402], ["O", 0.0283, 0.327, 0.8015], ["N", 0.7209, 0.9517, 0.7312], ["N", 0.5196, 0.8785, 0.759], ["O", 0.4072, 0.0857, 0.5722], ["O", 0.0813, 0.0574, 0.9778], ["O", 0.6971, 0.0096, 0.9428], ["Nb", 0.6258, 0.14, 0.9346], ["Nb", 0.0768, 0.4235, 0.7178], ["Nb", 0.8011, 0.052, 0.5978], ["N", 0.7629, 0.9058, 0.6], ["Nb", 0.3522, 0.7934, 0.8509], ["O", 0.9632, 0.8021, 0.6567], ["O", 0.8827, 0.2083, 0.8584], ["Ba", 0.5643, 0.4102, 0.5907], ["O", 0.4033, 0.3339, 0.9744], ["O", 0.4306, 0.9442, 0.4465], ["O", 0.4607, 0.6525, 0.7615], ["O", 0.2525, 0.7952, 0.4715], ["O", 0.4388, 0.7841, 0.8947], ["Nb", 0.6338, 0.1519, 0.8189], ["O", 0.2706, 0.9187, 0.6085], ["O", 0.901, 0.0385, 0.5626], ["O", 0.6318, 0.7098, 0.7255], ["N", 0.2821, 0.5844, 0.6292], ["O", 0.4871, 0.3321, 0.529], ["Nb", 0.8568, 0.2947, 0.6235], ["Nb", 0.3522, 0.8992, 0.4848], ["Ba", 0.3001, 0.5193, 0.7927], ["O", 0.9922, 0.3452, 0.6268], ["O", 0.6507, 0.3067, 0.4736], ["Nb", 0.2874, 0.5391, 0.5806], ["Ba", 0.0722, 0.0349, 0.5151], ["N", 0.9983, 0.2407, 0.5132], ["O", 0.1223, 0.6148, 0.443], ["O", 0.7082, 0.8925, 0.813], ["O", 0.6549, 0.5937, 0.4372], ["O", 0.6864, 0.1124, 0.5775], ["Nb", 0.0043, 0.8919, 0.696], ["Nb", 0.7309, 0.9458, 0.4647], ["N", 0.3227, 0.8464, 0.7418], ["Ba", 0.1303, 0.1683, 0.7748], ["Ba", 0.9785, 0.6248, 0.7774], ["Nb", 0.2849, 0.0594, 0.5973], ["O", 0.7437, 0.4665, 0.8952], ["O", 0.8831, 0.4385, 0.8458], ["O", 0.4292, 0.8177, 0.9664], ["Nb", 0.8333, 0.0787, 0.7392], ["O", 0.8563, 0.2626, 0.4561], ["O", 0.3418, 0.4675, 0.7077], ["Nb", 0.2793, 0.5884, 0.679], ["O", 0.9064, 0.3541, 0.9134], ["O", 0.1445, 0.9276, 0.6917], ["Ba", 0.0376, 0.1461, 0.9015], ["O", 0.8776, 0.6191, 0.8984], ["O", 0.2773, 0.8766, 0.8119], ["O", 0.2812, 0.0105, 0.504], ["O", 0.0173, 0.5174, 0.9372], ["O", 0.5869, 0.6404, 0.975], ["O", 0.325, 0.6551, 0.8452], ["O", 0.2679, 0.69, 0.9327], ["Nb", 0.7944, 0.3088, 0.8782], ["O", 0.4049, 0.2718, 0.4612], ["Nb", 0.029, 0.4058, 0.8425], ["O", 0.1066, 0.2823, 0.714], ["O", 0.6724, 0.6922, 0.8786], ["O", 0.4561, 0.3569, 0.6521], ["Nb", 0.843, 0.8746, 0.5423], ["Ba", 0.2024, 0.3122, 0.6438], ["O", 0.6925, 0.3038, 0.8335], ["O", 0.6752, 0.0786, 0.8575], ["Nb", 0.6407, 0.9594, 0.7774], ["O", 0.9466, 0.8042, 0.5861], ["N", 0.8602, 0.9508, 0.4448], ["O", 0.6639, 0.5183, 0.8338], ["O", 0.8473, 0.6692, 0.8268], ["O", 0.0037, 0.9379, 0.9109], ["N", 0.0759, 0.2725, 0.9564], ["O", 0.1509, 0.4831, 0.6792], ["Ba", 0.5705, 0.6707, 0.5028], ["N", 0.7643, 0.7424, 0.5377], ["O", 0.0559, 0.7619, 0.9618], ["N", 0.1863, 0.7005, 0.691], ["O", 0.7513, 0.8001, 0.6679], ["Nb", 0.5903, 0.5514, 0.7517], ["O", 0.1755, 0.2679, 0.4678], ["Nb", 0.0365, 0.9126, 0.9563], ["Ba", 0.356, 0.2713, 0.9046], ["Ba", 0.828, 0.3505, 0.7757], ["O", 0.9649, 0.8598, 0.5162], ["O", 0.1797, 0.1215, 0.5705], ["Ba", 0.5589, 0.9547, 0.562], ["O", 0.7562, 0.3837, 0.6411], ["O", 0.2402, 0.4366, 0.9406], ["O", 0.4697, 0.4248, 0.8631], ["O", 0.5147, 0.2583, 0.8104], ["O", 0.9177, 0.5586, 0.537], ["N", 0.8036, 0.6453, 0.6115], ["Ba", 0.3472, 0.003, 0.6893], ["Nb", 0.4636, 0.3839, 0.6994], ["O", 0.4949, 0.4897, 0.4669], ["O", 0.7332, 0.5352, 0.7574], ["O", 0.4031, 0.6749, 0.6909], ["N", 0.6459, 0.0669, 0.4452], ["Nb", 0.6584, 0.8382, 0.7033], ["O", 0.0847, 0.5364, 0.8344], ["Nb", 0.8635, 0.4937, 0.9268], ["N", 0.517, 0.4574, 0.7834], ["O", 0.2173, 0.9085, 0.9564], ["Ba", 0.7769, 0.5426, 0.6838], ["O", 0.1894, 0.6286, 0.5591], ["O", 0.5207, 0.8647, 0.6878], ["O", 0.0325, 0.1146, 0.4502], ["Nb", 0.4457, 0.7651, 0.7301], ["O", 0.4669, 0.8702, 0.8288], ["O", 0.6776, 0.8055, 0.4605], ["Nb", 0.1018, 0.3922, 0.9298], ["Ba", 0.8805, 0.0123, 0.832], ["O", 0.4241, 0.5455, 0.5652], ["Nb", 0.77, 0.6018, 0.8595], ["Ba", 0.5127, 0.592, 0.9085], ["Ba", 0.7873, 0.1858, 0.518], ["N", 0.7096, 0.2433, 0.9108], ["N", 0.9067, 0.8913, 0.9816], ["O", 0.7934, 0.497, 0.968], ["N", 0.579, 0.4798, 0.7079], ["O", 0.3499, 0.0658, 0.7548], ["O", 0.9438, 0.0719, 0.7704], ["N", 0.733, 0.105, 0.7844], ["O", 0.838, 0.302, 0.5757], ["Nb", 0.1768, 0.7786, 0.7339], ["O", 0.2352, 0.4, 0.5772], ["N", 0.7488, 0.9637, 0.5164], ["Nb", 0.4184, 0.1999, 0.7722], ["O", 0.0982, 0.0349, 0.8374], ["O", 0.6852, 0.5306, 0.5458], ["O", 0.8451, 0.1454, 0.635], ["Ba", 0.614, 0.89, 0.879], ["O", 0.2387, 0.1049, 0.8898], ["Ba", 0.1448, 0.7645, 0.6182], ["Nb", 0.3195, 0.8186, 0.9317], ["Ba", 0.0847, 0.6785, 0.8974], ["Nb", 0.5117, 0.3488, 0.482], ["Nb", 0.2318, 0.0074, 0.8542], ["Nb", 0.7979, 0.6146, 0.56], ["Nb", 0.5654, 0.4073, 0.8272], ["Ba", 0.0714, 0.6867, 0.5059], ["O", 0.0001, 0.4245, 0.4598], ["O", 0.3314, 0.0642, 0.8223], ["O", 0.915, 0.008, 0.7006], ["O", 0.45, 0.8435, 0.5161], ["O", 0.305, 0.277, 0.7842], ["O", 0.9344, 0.4653, 0.7221], ["Ba", 0.0265, 0.3944, 0.5583], ["O", 0.5025, 0.1264, 0.9112], ["Nb", 0.0145, 0.2625, 0.4668]]}, "definitions": "The barrier for holes is the channel's valence edge less the insulator's, and that for electrons is the insulator's conduction edge less the channel's. By our own rule, the glass's valence edge passes over one filled level for every 20 anions, which in oxides usually puts it 0.2 to 0.7 eV under the highest, and with nitrogen can put it further. Its conduction edge passes over up to as many empty levels that are spread over fewer than ten atoms.", "notes_on_the_results": {"caveats": ["The channel has next to no gap in this calculation, and any that the real one has would lower the barrier for electrons."]}, "run_times": ["r²SCAN and HSE06 on the channel's crystal in our DFT code (8 atoms): 296 s on 16 vCPUs (Intel Xeon).", "melt, quench and vibrations of the glass with PET-MAD, 6 runs (96 atoms): 869 to 2,609 s each on 4 vCPUs (AMD EPYC, Intel Xeon).", "r²SCAN relaxation of the glass in our DFT code, 6 runs (96 atoms): 337 to 825 s each on 16 vCPUs (AMD EPYC, Intel Xeon).", "levels of the glass in our DFT code, once with HSE06 and twice with dielectric-dependent PBE0, 6 runs (96 atoms): 291 to 549 s each on 16 vCPUs (AMD EPYC).", "melt and quench of the insulator on the channel with PET-MAD, 10 runs (257 atoms): 1,080 to 1,314 s each on 16 vCPUs (AMD EPYC).", "r²SCAN relaxation of the stack in our DFT code, 10 runs (257 atoms): 516 to 877 s each on 16 vCPUs (AMD EPYC, Intel Xeon)."]}